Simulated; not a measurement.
{"step": "AlBr2Cl* → AlBr2* + Cl*", "face": "D0₂₃-ZrAl₃(110)", "about": "Part of a network of reactions for the thermal atomic layer deposition of ZrAl3 on itself. The slab was cut from the crystal at rev-vdW-DF2's lattice (a = 4.007, c = 17.296 Å), and is 8.6 Å thick, with its lowest 57% of atoms held and Al outermost. In rev-vdW-DF2 it had the lowest surface energy of 26 endings of 5 low-index faces that aren't polar, each in its smallest cell, at chemical potentials midway between those of the film's equilibria with its two neighbouring solids. In rev-vdW-DF2's tests of this slab with Cl, CO and an adatom, a finer k-mesh than the energies' moved an energy of adsorption by up to 0.03 eV (1.9%), a wider cell (where the site was the same) by 0.01 eV (0.7%), and more held layers by 0.05 eV (3.6%), where the percentages are of those energies' mean size. The film is taken to be this form of the crystal, though it may grow in another, or be amorphous.", "method": "Plane-wave PAW DFT in our DFT code. rev-vdW-DF2 made the structures and vibrations, from starts that learned potentials proposed, and r²SCAN+rVV10, optB88-vdW and RPBE are single points on those structures. optB88-vdW is close kin to rev-vdW-DF2, so their agreement shows little, and RPBE has no dispersion, so it binds large fragments too weakly. A star marks what is adsorbed. Each fragment is alone in its cell on a clean face, where a film that grows is crowded and rough. Energies are electronic, with no zero-point energy unless they say so. The slab is Al66Zr18, with its lowest 48 atoms held, in a cell of 1.47 nm² by 25 Å, with a dipole correction. Its k-mesh is 2×2 shifted for structures and 3×3 shifted for energies, which are extrapolated from a Gaussian smearing of 0.2 eV. Each energy had a search for lower electronic states. rev-vdW-DF2's also tested for a magnet, and the other methods have spin only where it found one. Wavenumbers are with the slab held still, so by the reduced mass the stretch of a bond to one of its atoms is too low, by up to about half where that atom is much the lighter. Reactants and products are each at their lowest found, and apart, from runs that aren't among those timed here. Free molecules and solids were relaxed in rev-vdW-DF2 too, in cells and meshes of their own, and each method has one cutoff for them and the slab. Atoms count as bonded within 1.22 times the sum of their covalent radii plus 0.1 Å, and hollows of different stacking aren't told apart.", "search": "The learned potential PET-MAD began 18 scans and 40 guesses with the bonds half made, and refined the lowest, which it also tried at 24 other places. Another learned potential climbed from 32 copies of the lowest tops. DFT tried 2 of the lowest paths, and a lower one may exist. Moves between sites and conformers are taken to be faster than the step. One calculator jumped between all these structures, which is the likely cause of any warning on its trajectory's energy.", "known_errors": ["Against 15 barriers of small molecules on Ru, Rh, Ir and NiAl, derived from measurements (three are those of functionals that match molecular beams, one of them RPBE), the mean absolute error was 0.41 eV (46% of the mean size) in rev-vdW-DF2, 0.50 (55%) in r²SCAN+rVV10, 0.35 (39%) in optB88-vdW and 0.16 (18%) in RPBE. On average rev-vdW-DF2 put the 7 from the gas 0.56 eV (77%) too low, the 5 splittings on the surface 0.29 eV (31%) too low and the 3 recombinations 0.28 eV (22%) too high. In rev-vdW-DF2, 29 differences between them of over 0.2 eV (0.87 on average) were 58% off, and 86% had the right sign. So rev-vdW-DF2 missed our pass mark (0.2 eV and 25%, with differences under 50% off and 85% right in sign). RPBE met it. Trends between faces are barely tested. No measured case had a halogen, a precursor or a large ligand, or was on Mo or a silicide.", "In all 26 whole reactions that were checked against tabulated enthalpies (of metal halides, carbonyls and RuO₄), all four methods put the way from the gaseous precursor to the film too far uphill, by a mean 1.6 to 1.9 eV a molecule (47% to 57% of the mean size). Their spread doesn't show this error, and how it's shared among the steps is unknown.", "A random 162 steps were searched again on PET-MAD alone, about three times as hard and from another seed. In rev-vdW-DF2 its top was over 0.1 eV lower (about 14% of a typical barrier) in 24, and that much higher in 11. Only 10 of the lower ones were converged saddles that lead to the products, and those were at most 0.5 eV lower.", "As a test of the program alone, VASP made r²SCAN+rVV10 single points on the same structures for 1099 steps of smaller fragments without spin. Its barriers differed from our DFT code's by a mean 0.004 eV (0.6% of their mean size), and by at most 0.03."], "outcome": "The top is a saddle that was converged on DFT's forces, with a negative curvature along its mode. DFT relaxations from its two sides gave the structures before and after it. Those could stop at 0.05 eV/Å, so either may be a shelf and no true minimum.", "top_above_the_reactants_eV": {"rev-vdW-DF2": 0.1, "r²SCAN+rVV10": 0.11, "optB88-vdW": 0.11, "RPBE": 0.09, "range": "0.02 eV, 20% of their mean size (0.01 eV without RPBE)"}, "top_above_the_free_molecule_eV": {"rev-vdW-DF2": -2.23, "r²SCAN+rVV10": -2.28, "optB88-vdW": -2.19, "RPBE": -1.34, "range": "0.94 eV, 47% of their mean size (0.09 eV without RPBE)", "signs": "agree"}, "reaction_energy_eV": {"rev-vdW-DF2": -0.07, "r²SCAN+rVV10": -0.05, "optB88-vdW": -0.04, "RPBE": -0.15, "range": "0.11 eV, of values near zero (0.03 eV without RPBE)", "signs": "agree"}, "rates": {"about": "By transition-state theory, at kT/h over the highest in free energy of the top and the two sides, with no tunnelling, diffusion or count of equivalent paths. Where two fragments meet, a constant is per site, and is to be multiplied by both coverages. The adsorbate's atoms vibrate harmonically on a rigid slab, with imaginary modes and those under 50 cm⁻¹ raised to that, which understates the entropy of what is loosely bound.", "°C": [200, 300, 400], "forward": {"rev-vdW-DF2_zero_point_change_to_the_top_eV": -0.01, "rev-vdW-DF2_prefactor_over_the_top_at_300_°C_per_s": "5.3e+12", "log10_rate_constant_per_s": {"rev-vdW-DF2": [11.8, 12.0, 12.1], "r²SCAN+rVV10": [11.6, 11.8, 12.0], "optB88-vdW": [11.7, 11.9, 12.0], "RPBE": [11.9, 12.1, 12.2], "range": [0.3, 0.3, 0.2], "range_without_RPBE": [0.2, 0.2, 0.1]}}, "backward": {"rev-vdW-DF2_zero_point_change_to_the_top_eV": -0.01, "rev-vdW-DF2_prefactor_over_the_top_at_300_°C_per_s": "2.6e+12", "log10_rate_constant_per_s": {"rev-vdW-DF2": [10.7, 11.0, 11.3], "r²SCAN+rVV10": [10.7, 11.0, 11.2], "optB88-vdW": [10.9, 11.2, 11.4], "RPBE": [10.0, 10.4, 10.7], "range": [0.9, 0.8, 0.7], "range_without_RPBE": [0.2, 0.2, 0.2]}}, "from_the_gas": {"about": "Of an ideal gas that is trapped at every collision, and then either leaves or takes this step, on 15 sites a nm².", "collisions_per_site_and_s_at_10_Pa": [5400.0, 4900.0, 4500.0], "log10_chance_per_collision": {"rev-vdW-DF2": [0.0, 0.0, 0.0], "r²SCAN+rVV10": [0.0, 0.0, 0.0], "optB88-vdW": [0.0, 0.0, 0.0], "RPBE": [0.0, 0.0, 0.0], "range": [0.0, 0.0, 0.0], "range_without_RPBE": [0.0, 0.0, 0.0]}}}, "in_rev-vdW-DF2": {"apart": {"AlBr2Cl*": "Al to 4 Al and 1 Zr; Br to 1 Al (×2); Cl to 1 Al", "AlBr2*": "Al to 4 Al and 1 Zr; Br to 1 Al (×2)", "Cl*": "Cl to 2 Al"}, "along_the_path": {"before": {"eV_against_the_top_on_the_structures_mesh": -0.09, "parting_Al1–Cl4_Å": 2.38, "bonded": "Al to 3 Al and 1 Zr; Br to 1 Al (×2); Cl to 1 Al"}, "top": {"eV_against_the_top_on_the_structures_mesh": 0.0, "parting_Al1–Cl4_Å": 3.0, "bonded": "Al to 4 Al and 1 Zr; Br to 1 Al (×2); Cl to 1 Al"}, "after": {"eV_against_the_top_on_the_structures_mesh": -0.17, "parting_Al1–Cl4_Å": 3.77, "bonded": "Al to 4 Al and 1 Zr; Br to 1 Al (×2); Cl to 2 Al"}}, "at_the_top": {"bonds_to_the_slab_Å": {"Al1–Zr(s)": [2.72], "Al1–Al(s)": [2.87, 2.94, 2.95, 3.04], "Br2–Al(s)": [2.78], "Br3–Al(s)": [2.77], "Cl4–Al(s)": [2.26]}, "own_bonds_Å": {"Al1–Br2": 2.41, "Al1–Br3": 2.4}, "bader_charge_e": -1.44, "bader_charges_e": {"Al1": 0.95, "Br2": -0.78, "Br3": -0.79, "Cl4": -0.83}, "work_function_eV": {"clean": 4.21, "with_it": 4.56}, "d_band_centre_of_the_bonded_atoms_when_clean_eV": 1.24, "largest_move_of_a_slab_atom_Å": 0.11, "wavenumbers_cm-1": "75i 34 44 48 75 79 90 127 140 256 325 347", "structure_Å": "Al1 0.00 0.00 1.24; Br2 1.94 0.21 2.65; Br3 -1.99 0.44 2.50; Cl4 -0.06 -2.85 2.15; Zr(s) 0.14 -0.04 -1.48; Al(s) 2.65 -0.49 0.06; Al(s) 0.70 -2.52 0.05; Al(s) -2.52 0.50 -0.21; Al(s) -0.43 2.57 -0.33"}}, "notes": ["No barrier was sought between the gas and its adsorbed state."], "run_times": ["a search for a fragment's poses with the learned potential PET-MAD (88 atoms): 568 s on 16 vCPUs (Intel Xeon).", "a search for a step's saddles with the learned potential PET-MAD (88 atoms): 613 s on 16 vCPUs (Intel Xeon).", "rev-vdW-DF2 search for a saddle and its ends in our DFT code, with the learned potential PET-MAD choosing the steps (88 atoms): 663 s on 16 vCPUs (Intel Xeon).", "rev-vdW-DF2 relaxation of a slab in our DFT code (84 atoms): 34 s on 16 vCPUs (Intel Xeon).", "rev-vdW-DF2 single point on a slab in our DFT code, with a search for lower electronic states, 3 runs (84 to 88 atoms): 63 to 717 s each on 16 vCPUs (AMD EPYC, Intel Xeon).", "r²SCAN+rVV10 single point on a slab in our DFT code, with a search for lower electronic states, 2 runs (84 to 88 atoms): 99 to 116 s each on 16 vCPUs (AMD EPYC).", "optB88-vdW single point on a slab in our DFT code, with a search for lower electronic states, 2 runs (84 to 88 atoms): 33 to 56 s each on 16 vCPUs (AMD EPYC).", "RPBE single point on a slab in our DFT code, with a search for lower electronic states, 2 runs (84 to 88 atoms): 30 to 31 s each on 16 vCPUs (AMD EPYC).", "searches for saddles and their ends with a learned potential, and not DFT (88 atoms): 17 s on one shared H100.", "rev-vdW-DF2 force constants of an adsorbate by finite differences in our DFT code (88 atoms): 816 s on 16 vCPUs (Intel Xeon)."]}